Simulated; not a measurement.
{"reaction": "ZrF(OH)3 → Zr(OH)3 + F", "what": "Loss of F from fluorotrihydroxozirconium as a radical, in the gas", "ligands": {"OH": "hydroxo"}, "about": "Each species is calculated as one uncharged molecule in vacuum, in its lowest form found, whatever its form in a real solid, liquid or vapour. Molecules are chosen to fill series, and some have never been made.", "series": ["Loss of F from MF(OH)3 as a radical, in the gas", "Loss of X from Zr(OH)3X as a radical, in the gas", "Loss of F from ZrFZ3 as a radical, in the gas", "Loss of F from ZrFₙ(OH)₄₋ₙ as a radical, in the gas"], "method": {"program": "The DFT code, in Gaussian basis sets, with all electrons and scalar relativity (X2C).", "structures": "Shapes, conformers and spins were searched with the learned potential OrbMol-v2. The lowest few of each spin were then relaxed in PBE0-D3(BJ), which also gave the harmonic vibrations. That used x2c-TZVPPall on C and H, and the energies' basis on other atoms.", "energies": "Single points on those structures, each with a search for lower electronic states, in x2c-TZVPPall (quadruple zeta from K on) with added diffuse functions, and with no counterpoise correction. Open shells are unrestricted, and so is a singlet where that lowers it. Each species has the spin that is lowest in ωB97M-V, which is the main method. ωB97M(2) is a double hybrid. Its second-order term can fail badly for a partly filled d shell, above all in the first row.", "CCSD(T)": "On restricted Hartree–Fock orbitals, in x2c-TZVPPall, plus MP2's change on going to x2c-QZVPPall with added diffuse functions. Hf to Hg instead have cc-pwCVTZ-PP and cc-pwCVQZ-PP, with core potentials. The valence is correlated, with any shells just under it, and the rest is frozen. It isn't extrapolated to a complete basis.", "thermal_terms": "An ideal gas at 1 bar, of rigid rotors with PBE0-D3(BJ)'s unscaled harmonic vibrations. The entropy of modes under about 100 cm⁻¹ is damped by Grimme's formula. Only one conformer counts, so entropies and free energies of floppy molecules are rough. All the methods share these terms, and the spin–orbit shift.", "charges_and_bond_orders": "Intrinsic charges and spin populations come from the DFT code's own form of intrinsic atomic orbitals, and bond orders are Wiberg–Mayer indices in similar orbitals.", "spin_orbit_coupling": "Its shift is that of self-consistent two-component PBE0, in a triple-zeta basis with spin–orbit core potentials on heavy atoms. A light degenerate radical has its first-order lowering instead, and a free F, Cl or Br atom has its hydride's shift plus that lowering (an atom's from the DFT code's built-in PBE atom)."}, "check_against_measurements": "This reaction counts as unchecked, as the check had too few cases like it. On 30 measured transition metals' bond enthalpies (nearly all to F, Cl or methyl, and none of them to Zr or Hf), ωB97M-V is off by a mean of 18 kJ/mol (4.8%), and passes the marks that were set beforehand.", "check_of_the_search": "Of 139 random reactions that were searched again, with 2.5 times the effort and other random starts, 0 of 263 species and 2 of 32 saddles came out over 4 kJ/mol lower. The largest fall in a barrier was 41 kJ/mol (13%). The reaction enthalpies moved by a mean of 0.1 kJ/mol (0.04%). That leaves out 1 whose repeat hadn't ended.", "products_less_reactants": {"enthalpy_at_298_K_kJ_per_mol": {"ωB97M-V": 647.2, "PBE0-D3(BJ)": 632.6, "r²SCAN-D4": 643.9, "ωB97M(2)": 641.5, "CCSD(T)": 642.5}, "agreement": "The 5 values agree on its sign. They span 15 kJ/mol, or 2% of ωB97M-V's.", "its_parts_kJ_per_mol": {"ωB97M-V electronic energy": 651.2, "spin–orbit shift": -1.7, "PBE0-D3(BJ) zero-point energy": -5.0, "heating to 298 K": 2.7}, "PBE0-D3(BJ)_entropy_at_298_K_J_per_mol_K": 131, "ωB97M-V_Gibbs_energy_at_1_bar_kJ_per_mol": {"298 K": 608, "500 K": 583, "700 K": 558}, "D3(BJ)_dispersion's_part_of_PBE0's_value_kJ_per_mol": 2.4}, "the_broken_bond_in_PBE0-D3(BJ)": {"ligand": "F", "distances_Å": {"Zr–F": 1.917}, "bond_order": 0.78, "relaxed_force_constant_N_per_m": 363, "ligand's_intrinsic_charge_e": -0.53, "ligand's_Bader_charge_e": -0.73, "electronic_energy_to_part_the_unrelaxed_fragments_kJ_per_mol": 659, "their_relaxation_afterwards_kJ_per_mol": {"the rest": -23, "the ligand": 0}}, "ceilings_on_the_rate": {"method": "A rough ceiling, as no path was searched: the equilibrium constant, times the rate at which the two products would rejoin if every collision of hard spheres 5 Å across did so, and at most kT/h. A barrier to rejoining, a change of spin or the need to line up makes the real rate lower, perhaps by powers of ten. It's the forward rate alone, in the high-pressure limit, so a small molecule at a reactor's pressure can be far slower, and a surface far faster. The rates aren't checked against measurements, and an error of 10 kJ/mol changes one 8-fold at 300 °C. The methods share their entropies, whose error can be tenfold too, and isn't in the spread.", "200 °C": {"log10_of_the_rate_per_s": {"ωB97M-V": -54.7, "PBE0-D3(BJ)": -53.1, "r²SCAN-D4": -54.4, "ωB97M(2)": -54.1, "CCSD(T)": -54.2}, "spread_across_methods_in_powers_of_ten": 1.6, "in_ωB97M-V": {"set_by": "the products' parting", "ΔH_kJ_per_mol": 647, "log10_of_the_prefactor_of_exp(−ΔH/RT)_per_s": 16.7}}, "300 °C": {"log10_of_the_rate_per_s": {"ωB97M-V": -42.3, "PBE0-D3(BJ)": -41.0, "r²SCAN-D4": -42.1, "ωB97M(2)": -41.8, "CCSD(T)": -41.9}, "spread_across_methods_in_powers_of_ten": 1.3, "in_ωB97M-V": {"set_by": "the products' parting", "ΔH_kJ_per_mol": 647, "log10_of_the_prefactor_of_exp(−ΔH/RT)_per_s": 16.6}}, "400 °C": {"log10_of_the_rate_per_s": {"ωB97M-V": -33.7, "PBE0-D3(BJ)": -32.5, "r²SCAN-D4": -33.4, "ωB97M(2)": -33.2, "CCSD(T)": -33.3}, "spread_across_methods_in_powers_of_ten": 1.1, "in_ωB97M-V": {"set_by": "the products' parting", "ΔH_kJ_per_mol": 647, "log10_of_the_prefactor_of_exp(−ΔH/RT)_per_s": 16.5}}}, "species": [{"species": "ZrF(OH)3", "name": "fluorotrihydroxozirconium", "formula": "H3FO3Zr", "spin": "singlet", "starts_relaxed": {"by the learned potential": 32, "by DFT, until clearly higher": 3}, "in_PBE0-D3(BJ)": {"bonds_to_the_centre": [{"ligand": "F", "count": 1, "distances_Å": {"Zr–F": 1.917}, "bond_order": 0.78, "relaxed_force_constant_N_per_m": 363, "ligand's_intrinsic_charge_e": -0.53}, {"ligand": "OH", "count": 3, "distances_Å": {"Zr–O": 1.921}, "bond_order": 1.0, "relaxed_force_constant_N_per_m": 313, "ligand's_intrinsic_charge_e": -0.41}], "angles_degrees": {"F–Zr–O": [109], "O–Zr–O": [110]}, "centre's_charge_e": {"intrinsic": 1.76, "Bader": 2.72}, "dipole_moment_D": 3.18, "highest_filled_level_eV": -9.07, "orbital_gap_eV": 8.53, "zero_point_energy_kJ_per_mol": 101.0, "entropy_at_298_K_J_per_mol_K": 386, "strongest_harmonic_infrared_bands_[cm⁻¹,km/mol]": [[251, 302], [259, 244], [640, 175], [701, 484], [4015, 652]], "atoms_Å": "Zr 0.000 0.000 0.000; F 1.823 0.271 -0.529; O -0.017 -0.828 1.733; H -0.203 -0.968 2.655; O -0.880 1.706 0.069; H -1.508 2.396 -0.114; O -0.853 -1.137 -1.291; H -1.322 -1.879 -1.658"}}, {"species": "Zr(OH)3", "name": "trihydroxozirconium", "formula": "H3O3Zr", "spin": "doublet", "⟨S²⟩_in_ωB97M-V": 0.751, "starts_relaxed": {"by the learned potential": 32, "by DFT, until clearly higher": 5}, "in_PBE0-D3(BJ)": {"bonds_to_the_centre": [{"ligand": "OH", "count": 3, "distances_Å": {"Zr–O": 1.923}, "bond_order": 1.01, "relaxed_force_constant_N_per_m": 387, "ligand's_intrinsic_charge_e": -0.42}], "angles_degrees": {"O–Zr–O": [120]}, "centre's_charge_e": {"intrinsic": 1.25, "Bader": 2.1}, "centre's_intrinsic_spin_population": 1.04, "dipole_moment_D": 0.01, "highest_filled_level_eV": -4.51, "orbital_gap_eV": 3.31, "zero_point_energy_kJ_per_mol": 96.0, "entropy_at_298_K_J_per_mol_K": 359, "strongest_harmonic_infrared_bands_[cm⁻¹,km/mol]": [[154, 13], [233, 428], [363, 221], [696, 465], [4019, 615]], "atoms_Å": "Zr 0.000 0.000 0.000; O -0.279 -1.059 1.581; H -0.415 -1.584 2.361; O 1.182 -0.627 -1.381; H 1.764 -0.930 -2.069; O -0.905 1.685 -0.200; H -1.354 2.517 -0.297"}}, {"species": "F", "name": "fluorine atom", "formula": "F", "smiles": "[F]", "spin": "doublet", "⟨S²⟩_in_ωB97M-V": 0.752}], "run_times": ["search over shapes, conformers and spins, with the learned potential OrbMol-v2, 2 runs (7 to 8 atoms): 32 s each on 4 vCPUs (AMD EPYC).", "PBE0-D3(BJ) relaxations and vibrations, in the DFT code, 3 runs (1 to 8 atoms): 4 to 510 s each on 4 vCPUs (AMD EPYC).", "single points in four functionals, with PBE0's charges and bond orders, in the DFT code, 3 runs (1 to 8 atoms): 3 to 117 s each on 4 vCPUs (AMD EPYC).", "PBE0 single points without and with spin–orbit coupling, in the DFT code, 3 runs (2 to 8 atoms): 3 to 39 s each on 4 vCPUs (AMD EPYC).", "CCSD(T) in a triple-zeta basis, and MP2 in a quadruple-zeta one, in the DFT code, 2 runs (7 to 8 atoms): 53 to 132 s each on 8 vCPUs (AMD EPYC).", "CCSD(T) in a triple-zeta basis, and MP2 in a quadruple-zeta one, in the DFT code (1 atoms): 4 s on 4 vCPUs (AMD EPYC).", "PBE0-D3(BJ) single points of the two unrelaxed fragments, in the DFT code (7 atoms): 12 s on 4 vCPUs (AMD EPYC)."]}